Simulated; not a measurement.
{"formula": "C6H20N3O8P", "space_group": "P2_1", "property": "band gap", "method": {"name": "HSE06, without phonons or spin–orbit coupling, but for the values that name the coupling", "program": "dft", "known_error": "In our tests on crystals of molecules or rare-gas atoms, HSE06's gap was 2 to 4.6 eV narrower than our G₀W₀'s and 3.8 narrower than one measured band gap, though 0.3 above one edge of absorption."}, "notes": ["Coordinates of k are in the reciprocal axes of the conventional cell."], "structure": {"cell": {"a": 9.177, "b": 7.524, "c": 9.277, "beta": 104.66}, "sites": [["C", "2a", 0.0142, 0, 0.4259], ["C", "2a", 0.0485, 0.0084, 0.291], ["C", "2a", 0.041, 0.4769, 0.864], ["C", "2a", 0.2098, 0.4689, 0.8778], ["C", "2a", 0.2522, 0.0777, 0.4671], ["C", "2a", 0.2774, 0.6424, 0.8429], ["H", "2a", 0.0041, 0.3516, 0.9037], ["H", "2a", 0.0175, 0.5821, 0.9365], ["H", "2a", 0.0537, 0.56, 0.2215], ["H", "2a", 0.0903, 0.4717, 0.5457], ["H", "2a", 0.1498, 0.0465, 0.6497], ["H", "2a", 0.2129, 0.5609, 0.3387], ["H", "2a", 0.2178, 0.69, 0.7322], ["H", "2a", 0.2348, 0.3659, 0.8045], ["H", "2a", 0.2554, 0.0681, 0.2384], ["H", "2a", 0.2399, 0.4864, 0.1103], ["H", "2a", 0.2815, 0.2823, 0.0514], ["H", "2a", 0.3654, 0.1171, 0.5222], ["H", "2a", 0.3962, 0.6227, 0.8452], ["H", "2a", 0.401, 0.4503, 0.0594], ["H", "2a", 0.3881, 0.4421, 0.6034], ["H", "2a", 0.402, 0.6389, 0.557], ["H", "2a", 0.4321, 0.8641, 0.1968], ["H", "2a", 0.4416, 0.3969, 0.4062], ["H", "2a", 0.4644, 0.195, 0.7875], ["H", "2a", 0.4704, 0.8728, 0.7171], ["P", "2a", 0.2815, 0.9757, 0.923], ["O", "2a", 0.1381, 0.0394, 0.8138], ["O", "2a", 0.1613, 0.5857, 0.2356], ["O", "2a", 0.2656, 0.7669, 0.9553], ["O", "2a", 0.3089, 0.0566, 0.0773], ["O", "2a", 0.3494, 0.5266, 0.5213], ["O", "2a", 0.4156, 0.9961, 0.8543], ["O", "2a", 0.4879, 0.2999, 0.7341], ["O", "2a", 0.4838, 0.3073, 0.3517], ["N", "2a", 0.1426, 0.0437, 0.5331], ["N", "2a", 0.1975, 0.0575, 0.3208], ["N", "2a", 0.2866, 0.4187, 0.0334]], "relaxed_in": "r²SCAN+rVV10", "starting_structure": "a measured one from the Crystallography Open Database"}, "values": {"band_gap_eV": 6.11, "gap_type": "indirect", "valence_top_at": "Γ", "conduction_bottom_at": "zone-boundary point k = (0.5, 0, −0.5)", "least_direct_gap_eV": 6.15, "least_direct_gap_at": "Γ", "band_gap_with_spin_orbit_eV": 6.11}, "ground_state": {"method": "r²SCAN+rVV10", "program": "dft", "energy_above_hull_meV_per_atom": 103, "band_gap_eV": 5.13, "magnetic_order": "none"}, "notes_on_the_results": {"notes": ["Spin–orbit coupling doesn't change the gap in r²SCAN on this structure, and so is taken not to change HSE06's."]}, "run_times": {"this_property": ["HSE06 single point with band energies (76 atoms, 12 k-points, bands at 6 k-points): 58 s on 16 vCPUs (Intel Xeon).", "r²SCAN single point, 2 runs (76 atoms): 14 s (18 k-points) and 41 s (64 k-points) on 16 vCPUs (Intel Xeon).", "r²SCAN single point with band energies, 2 runs (76 atoms, 18 k-points): 21 s (bands at 38 k-points) and 32 s (bands at 68 k-points) on 16 vCPUs (AMD EPYC).", "r²SCAN+SOC single point with band energies (76 atoms, 18 k-points, with a search for the band edges over many further k-points): 5.6 min on 16 vCPUs (Intel Xeon).", "Together these used 2.2 vCPU-hours.", "Of these, the runs added for a study of the band edges with spin–orbit coupling (methods run: r²SCAN, r²SCAN+SOC) used 2.0 vCPU-hours.", "A calculation may also rest on runs that weren't added for it."]}}